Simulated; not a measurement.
{"formula": "C6H5K2NaO7", "space_group": "P-1", "property": "point defect", "of": {"defect": "F on O's site", "site": ["O", "2i", 0.4071, 0.0912, 0.2023]}, "method": {"name": "HSE06 supercell at one k-point, with the atoms held where r²SCAN+rVV10 left them after a search in PBEsol, and corrected for its size", "program": "VASP 6.6.1, with our DFT code for the band gap and the permittivities, and pydefect 0.10.1 for the correction"}, "notes": ["Only the nearest neighbours are listed, so longer bonds may be left out.", "The remaining notes are on the crystal's structure and ground state.", "The gap in r²SCAN+rVV10 is typically 20 to 30% too narrow, by our tests."], "caution": "Some of these results are doubtful; see the notes after them.", "structure": {"cell": {"a": 5.444, "b": 7.608, "c": 11.073, "alpha": 82.37, "beta": 88.73, "gamma": 83.83}, "sites": [["K", "2i", 0.2363, 0.4572, 0.1369], ["K", "2i", 0.2511, 0.635, 0.4129], ["Na", "2i", 0.2481, 0.1289, 0.4038], ["H", "2i", 0.0084, 0.8225, 0.8172], ["H", "2i", 0.0419, 0.1187, 0.8671], ["H", "2i", 0.2643, 0.0016, 0.9697], ["H", "2i", 0.2761, 0.7025, 0.8853], ["H", "2i", 0.3482, -0.0253, 0.192], ["C", "2i", 0.2041, 0.7845, 0.8023], ["C", "2i", 0.2392, 0.0775, 0.8785], ["C", "2i", 0.2374, 0.6733, 0.6962], ["C", "2i", 0.2709, 0.0563, 0.656], ["C", "2i", 0.3333, 0.9546, 0.7839], ["C", "2i", 0.3759, 0.2429, 0.8767], ["O", "2i", 0.0493, 0.0673, 0.6227], ["O", "2i", 0.0462, 0.6206, 0.6553], ["O", "2i", 0.2623, 0.3783, 0.9138], ["O", "2i", 0.3999, 0.7667, 0.1588], ["O", "2i", 0.4071, 0.0912, 0.2023], ["O", "2i", 0.4415, 0.1222, 0.5933], ["O", "2i", 0.452, 0.6426, 0.654]], "relaxed_in": "r²SCAN+rVV10", "starting_structure": "a measured one from the Crystallography Open Database"}, "values": {"host_band_gap_eV": 6.24, "stable_charges": [1, -1], "transition_levels": [{"charges": "+1/-1", "above_valence_band_eV": 2.86, "below_conduction_band_eV": 3.38}]}, "ground_state": {"method": "r²SCAN+rVV10", "program": "our DFT code", "energy_above_hull_meV_per_atom": 104, "magnetic_order": "none"}, "notes_on_the_results": {"notes": ["Charges from +1 to −1 were calculated, in a supercell of 126 atoms whose images lie 9.8 Å apart. There, at one mean-value k-point, away from Γ, VASP relaxed 13 defect structures with PBEsol, and then, with r²SCAN+rVV10, the best at each charge that the defect held. A relaxation stops, often at its first step in the second functional, once it is predicted to gain under 4 meV more in the first or 8 meV in the second, and that gain is counted. One that runs out of steps may have up to 50 meV left. The size correction (after Kumagai and Oba) uses a static permittivity of 4.3 to 5.7 by axis. Of three sites it is on the one that is lowest at a charge of +1, by 0.40 and 0.40 eV in PBEsol. Its other charges were started only there, and on another site its levels may differ. Of the seven sites that O has, only three were calculated.", "VASP then ran HSE06 on three of the defect's structures and on the perfect cell, with the atoms held. Those are the states that were stable in r²SCAN or might become so, and the hybrid hasn't tested any other charge. The valence-band top is the perfect cell's highest level, moved by r²SCAN's step from its k-point to the true top, and the gap of 6.2 eV is HSE06's by our DFT code.", "As the Fermi level rises through the gap, the defect's charge goes from +1 to −1. (+1/−1) lies 2.86 eV above the valence-band top and 3.38 eV below the conduction-band bottom. It takes more than one electron at once (negative U), and there the charge 0 lies 0.11 eV higher.", "Counting from the valence-band top, the study from r²SCAN+rVV10's energies, in the same gap, has (+1/0) at 2.70 eV; (0/−1) at 2.77 eV.", "At a charge of +1, it has 1 C at 1.46 Å and 1 H at 1.78 Å, where O had 1 H at 0.99 Å and 1 C at 1.43 Å, and one H atom has moved 0.7 Å away from the defect's site. At a charge of −1, it has 2 H at 1.67 to 1.73 Å, where O had 1 H at 0.99 Å, and lies 1.0 Å off the site, and one H atom has moved 1.1 Å off its site.", "HSE06 often makes so wide a gap too narrow, by a few tenths of an eV or, in the widest, by over 2 eV, so levels may lie further from one edge or both than is given, and one just inside the true gap may be missed."], "on_the_method": {"known_error": "Twenty donors' levels were 0.13 eV from measured ones on average, but the eight deeper than 0.1 eV were 0.3 off and the worst 1.2."}}, "run_times": {"this_property": ["Our DFT code, r²SCAN single point, 2 runs (42 atoms): 9 s (24 k-points) and 18 s (100 k-points) on 16 vCPUs (AMD EPYC).", "Our DFT code, r²SCAN single point with band energies, 2 runs (42 atoms, 24 k-points): 18 s (bands at 67 k-points) and 22 s (bands at 110 k-points) on 16 vCPUs (AMD EPYC).", "Our DFT code, HSE06 single point with band energies (42 atoms, 18 k-points, bands at 4 k-points): 4.5 min on 16 vCPUs (Intel Xeon).", "Our DFT code, r²SCAN single point with band energies (42 atoms, 50 k-points, bands at 4 k-points): 30 s on 16 vCPUs (Intel Xeon).", "Our DFT code, r²SCAN DFPT Γ-point phonons, permittivity and Born charges with their ground state (42 atoms, 24 k-points, further k-points of its own for the field's response): 4.9 min on 16 vCPUs (Intel Xeon).", "pydefect, finite-size charge corrections, 14 runs: 2 to 4 s each on 4 vCPUs, summing to 41 s.", "Its runs, timed or not, include those on the perfect crystal, and the semilocal search for the defect's structures."]}}